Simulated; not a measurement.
{"formula": "Nb6Cr5Mn", "space_group": "Immm", "property": "relaxed structure and formation energy", "method": {"name": "r²SCAN", "program": "dft", "known_error": "On magnetic metals in our tests, it missed measured formation enthalpies by 0.08 eV per atom and volumes by 2% on average. Its competing phases and elements may have used any of our builds. Put on one zero, their energies agreed within 0.13 meV per atom in nine of ten, but about one magnetic run in fifty ended in another state."}, "notes": ["A learned potential took the relaxation's first steps, and DFT finished it. No distortion of lower symmetry was looked for, except any that an order of spins or orbitals brings, so the crystal may be unstable against one.", "The hull is built from a list of measured and predicted phases of these elements, in the same method. Most of those were relaxed by a learned potential and then loosely by DFT, which in a few left the potential's cell as it was.", "In our tests the cohesive energies of 22 transition metals missed by 0.4 eV per atom on average, and a compound carries its elements' errors in proportion.", "The states at the Fermi level are averaged over about 0.1 eV.", "A label such as Nb1 counts that element's sites, in the structure's order.", "The formation energy is relative to bcc Nb, antiferromagnetic bcc Cr and antiferromagnetic δ-Mn (lower in r²SCAN than its usual form).", "Our list of phases has no other structure of this formula, so none was compared.", "r²SCAN puts the magnetic metals Cr, Fe and Co too low in energy beside many of their compounds, so one that has been made can seem unstable, most of all where that element is among its competing phases. In our tests, the formation energies of CoSb, Co₂P, Zr₂Co, HfCo₂, FeGe, FeSi and Cr₃Si lay about 0.1 to 0.2 eV per atom above measured ones, but those of Pt's alloys with Cr or Fe (CrPt₃, FePt, FePt₃ and Fe₃Pt) lay about as far below.", "r²SCAN can give a metal moments that are too large, or that the real one lacks, and can choose the wrong order."], "values": {"formation_energy_eV_per_atom": 0.143, "energy_above_hull_meV_per_atom": 147, "cohesive_energy_eV_per_atom": 4.8, "band_gap_eV": 0.0, "states_at_fermi_level_per_eV_per_atom": 0.82, "unenhanced_sommerfeld_coefficient_mJ_per_K2_per_mol_of_atoms": 1.93, "density_g_per_cm3": 8.15, "volume_Å3_per_atom": 14.82, "magnetic_order": "ferromagnetic", "kind_of_order_is_decided_in_this_method": true, "net_moment_μB_per_formula_unit": 3.66, "dimensions_of_bonding": 3, "is_polar": false, "nearest_neighbours_Å": {"Nb–Cr": 2.67, "Nb–Mn": 2.67}, "neighbours": {"Nb1": "2 Mn at 2.68 Å, 6 Cr (4 at 2.68 and 2 at 2.69 Å) and 6 Nb (1 at 3.08, 4 at 3.09 and 1 at 3.12 Å)", "Nb2": "1 Mn at 2.67 Å, 7 Cr (1 at 2.67, 4 at 2.68 and 2 at 2.69 Å) and 6 Nb (3 at 3.09 and 3 at 3.11 Å)", "Cr1": "8 Nb (4 at 2.67 and 4 at 2.69 Å), 4 Cr at 3.09 Å and 2 Mn at 3.10 Å", "Cr2": "8 Nb (6 at 2.68 and 2 at 2.69 Å) and 6 Cr (4 at 3.09 and 2 at 3.10 Å)", "Cr3": "8 Nb (6 at 2.68 and 2 at 2.69 Å), 4 Cr (2 at 3.09 and 2 at 3.10 Å) and 2 Mn at 3.10 Å", "Mn": "8 Nb (4 at 2.67 and 4 at 2.68 Å) and 6 Cr at 3.10 Å"}, "lowest_mixture_of_other_formulas": [{"formula": "Nb", "share_of_atoms": 0.458}, {"formula": "Cr", "share_of_atoms": 0.417}, {"formula": "NbMn2", "space_group": "Ama2", "share_of_atoms": 0.125, "formation_energy_eV_per_atom": -0.037}], "energy_above_that_mixture_meV_per_atom": 147}, "structure": {"cell": {"a": 4.378, "b": 6.194, "c": 13.115}, "sites": [["Nb", "4g", 0, 0.2517, 0], ["Nb", "8l", 0, 0.2491, 0.3342], ["Cr", "2b", 0, 0.5, 0.5], ["Cr", "4i", 0, 0, 0.1664], ["Cr", "4j", 0.5, 0, 0.3329], ["Mn", "2c", 0.5, 0.5, 0]], "relaxed_in": "r²SCAN", "before_relaxation": {"source": "a guess, made by putting other elements into a known structure and scaling its cell", "space_group": "Immm", "cell": {"a": 4.349, "b": 6.159, "c": 13.102}, "sites": [["Nb", "4g", 0, 0.2544, 0], ["Nb", "8l", 0, 0.2478, 0.3354], ["Cr", "2b", 0, 0.5, 0.5], ["Cr", "4i", 0, 0, 0.1664], ["Cr", "4j", 0.5, 0, 0.3346], ["Mn", "2c", 0.5, 0.5, 0]]}}, "run_times": {"relaxation_and_ground_state": ["The learned potential PET-OMat, first guess at the structure, which DFT may not use (12 atoms): 13 s on 4 vCPUs (AMD EPYC).", "r²SCAN single point (12 atoms, 48 k-points, spin-polarised): 46 s on 4 vCPUs (AMD EPYC).", "r²SCAN single point, 6 runs (spin-polarised, light settings): from 25 s (12 atoms, 243 k-points) to 11 min (24 atoms, 216 k-points) on 16 vCPUs (AMD EPYC), summing to 41 min.", "r²SCAN relaxation, 6 runs (spin-polarised): from 24 s (12 atoms, 240 k-points, 5 steps) to 61 s (24 atoms, 240 k-points, 5 steps) on 16 vCPUs (AMD EPYC), summing to 4.4 min.", "r²SCAN single point (12 atoms, 243 k-points, light settings): 17 s on 4 vCPUs (AMD EPYC).", "r²SCAN single point, 38 runs (spin-polarised): from 10 s (12 atoms, 243 k-points, light settings) to 2.3 min (24 atoms, 200 k-points, light settings) on 16 vCPUs (AMD EPYC), summing to 24 min.", "r²SCAN single point with band energies (12 atoms, 480 k-points, bands at 220 k-points, spin-polarised): 35 s on 16 vCPUs (AMD EPYC).", "Together these used 19 vCPU-hours."]}}